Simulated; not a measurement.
{"formula": "Ba4Fe3S6F4", "space_group": "Pnma", "property": "relaxed structure and formation energy", "method": {"name": "r²SCAN", "program": "dft", "known_error": "On compounds other than oxides and halides in our tests, it missed measured formation enthalpies by 0.06 eV per atom and volumes by 1.6% on average. Its competing phases and elements may have used any of our builds. Put on one zero, their energies agreed within 0.13 meV per atom in nine of ten, but about one magnetic run in fifty ended in another state."}, "notes": ["DFT took every step of the relaxation. No distortion of lower symmetry was looked for, except any that an order of spins or orbitals brings, so the crystal may be unstable against one.", "The hull is built from a list of measured and predicted phases of these elements, in the same method. Most of those were relaxed by a learned potential and then loosely by DFT, which in a few left the potential's cell as it was.", "In our tests the cohesive energies of 22 transition metals missed by 0.4 eV per atom on average, and a compound carries its elements' errors in proportion.", "A label such as Ba1 counts that element's sites, in the structure's order.", "Its gap is called direct or indirect in the zone of the magnetic cell, which is twice as large as the crystal's primitive cell and folds its bands.", "r²SCAN can choose the wrong magnetic order, or give one to a crystal that really has none."], "caution": "Some of these results are doubtful; see the notes after them.", "values": {"formation_energy_eV_per_atom": -2.325, "energy_above_hull_meV_per_atom": 1, "cohesive_energy_eV_per_atom": 4.88, "band_gap_eV": 0.99, "gap_is_direct": true, "least_direct_gap_eV": 0.99, "density_g_per_cm3": 4.53, "volume_Å3_per_atom": 21.25, "magnetic_order": "antiferromagnetic", "kind_of_order_is_decided_in_this_method": true, "net_moment_μB_per_formula_unit": 0.0, "dimensions_of_bonding": 3, "is_polar": false, "nearest_neighbours_Å": {"Fe–S": 2.22, "Ba–F": 2.63}, "neighbours": {"Ba1 and Ba2": "4 F at 2.63 to 2.67 Å and 5 S at 3.25 to 3.49 Å", "Fe1": "4 S (2 at 2.28, 1 at 2.29 and 1 at 2.36 Å) and 1 Fe at 2.64 Å [FeS₄ tetrahedron, angles 101 to 125°]", "Fe2": "4 S (2 at 2.22, 1 at 2.35 and 1 at 2.36 Å) [FeS₄ tetrahedron, angles 102 to 124°]", "Fe3": "4 S (3 at 2.35 and 1 at 2.44 Å) and 1 Fe at 2.64 Å [FeS₄, with angles of 96, 102, 108 and 150°]", "S1 and S2": "3 Fe at 2.29 to 2.44 Å and 2 Ba at 3.28 to 3.30 Å", "S3": "2 Fe at 2.28 and 2.35 Å (70° apart) and 4 Ba at 3.27 to 3.49 Å", "S4": "1 Fe at 2.22 Å and 4 Ba at 3.25 to 3.45 Å", "F1 and F2": "4 Ba at 2.63 to 2.67 Å"}, "shortest_distances_of_other_pairs_Å": {"Ba–Fe": 3.98}, "lowest_mixture_of_other_formulas": [{"formula": "BaFe2S4", "space_group": "I422", "share_of_atoms": 0.36, "formation_energy_eV_per_atom": -1.173, "structure_is_from": "the Materials Project"}, {"formula": "BaF2", "space_group": "Fm-3m", "share_of_atoms": 0.353, "formation_energy_eV_per_atom": -4.183, "structure_is_from": "the Materials Project"}, {"formula": "Ba7Fe6S14", "space_group": "C2/c", "share_of_atoms": 0.199, "formation_energy_eV_per_atom": -1.602, "structure_is_from": "the Materials Project"}, {"formula": "BaFe2S3", "space_group": "Amm2", "share_of_atoms": 0.088, "formation_energy_eV_per_atom": -1.238, "structure_is_from": "the Materials Project"}], "energy_above_that_mixture_meV_per_atom": 1}, "measured": ["Measured at an unlisted temperature: a = 12.528 Å, b = 18.852 Å and c = 6.090 Å (Kabbour and Cario, Inorganic Chemistry, 2008; COD 4304518). The relaxed volume is 0.5% larger. In the measured cell, the relaxed fractional coordinates put the farthest atom 0.66 Å from its measured place. One Fe atom's 2 nearest Fe in the measured crystal lie at a mean of 3.08 Å, and in the relaxed one the same atoms lie at a mean of 3.19 Å. One Fe atom's 6 nearest S in the measured crystal lie at a mean of 2.60 Å, and in the relaxed one the same atoms lie at a mean of 2.69 Å. Either the calculation or the measurement may be at fault, since published coordinates are often much less sure than the cell.", "Measured: volume 21.15 Å³/atom (293 K, diffraction)."], "structure": {"cell": {"a": 12.307, "b": 19.195, "c": 6.117}, "sites": [["Ba", "8d", 0.0017, 0.0796, 0.2485], ["Ba", "8d", 0.2487, 0.0781, 0.7421], ["Fe", "4c", 0.0594, 0.25, 0.8942], ["Fe", "4c", 0.2039, 0.25, 0.3659], ["Fe", "4c", 0.4082, 0.25, 0.9116], ["S", "4c", 0.0204, 0.25, 0.2604], ["S", "4c", 0.2362, 0.25, 0.7465], ["S", "8d", 0.0109, 0.651, 0.2547], ["S", "8d", 0.2393, 0.648, 0.7388], ["F", "8d", 0.1236, -0.0009, 0.4959], ["F", "8d", 0.1237, 0.0009, 0.9953]], "relaxed_in": "r²SCAN", "before_relaxation": {"source": "a measured one from the Crystallography Open Database", "space_group": "Pnma", "cell": {"a": 12.528, "b": 18.852, "c": 6.09}, "sites": [["Ba", "8d", 0.0023, 0.0792, 0.2441], ["Ba", "8d", 0.2481, 0.079, 0.735], ["Fe", "4c", 0.0484, 0.25, 0.8611], ["Fe", "4c", 0.2028, 0.25, 0.3565], ["Fe", "4c", 0.3751, 0.25, 0.9968], ["S", "4c", 0.0289, 0.25, 0.2356], ["S", "4c", 0.2217, 0.25, 0.7315], ["S", "8d", 0.0232, 0.6514, 0.2737], ["S", "8d", 0.2273, 0.6512, 0.72], ["F", "8d", 0.125, 0.0006, 0.4914], ["F", "8d", 0.1255, 0.0018, 0.9895]]}}, "notes_on_the_results": {"notes": ["The crystal's relaxation moved far from the starting structure.", "An atom of Fe has a shortest bond of 2.35 Å, against 2.51 in the starting structure.", "Through its 5 S and 4 F, each Ba shares faces with 4 Ba, edges with 4 Ba and 3 Fe, and corners with 5 Ba and 3 Fe. Through their 4 S, Fe1 and Fe3 each share edges with 4 Ba and 1 Fe, and corners with 4 Ba and 4 Fe (Fe–S–Fe 94 to 158°). Through its 4 S, Fe2 shares edges with 4 Ba, and corners with 4 Ba and 4 Fe (Fe–S–Fe 94 to 125°).", "Started from a learned potential's guess instead, DFT ends with 12 of the 68 atoms over 0.15 Å from the places that are given, by up to 1.34 Å for Fe. That is 11 meV higher for all 68 atoms together.", "The formation energy is relative to bcc Ba, ferromagnetic bcc Fe, orthorhombic S₈ and F₂ molecules.", "No other structure of this formula was found to lie lower.", "Without a U, the gap in r²SCAN of a compound with moments on an open d shell can be several times too narrow."]}, "run_times": {"relaxation_and_ground_state": ["The learned potential PET-OMat, first guess at the structure, which DFT may not use (68 atoms): 13 s on 4 vCPUs (Intel Xeon).", "r²SCAN single point, 136 runs: from 14 s (68 atoms, 8 k-points, light settings) to 8.2 min (68 atoms, 30 k-points, spin-polarised) on 16 vCPUs, summing to 2.0 h.", "r²SCAN relaxation, 15 runs (spin-polarised): from 62 s (68 atoms, 16 k-points, 2 steps) to 4.4 min (68 atoms, 16 k-points, 9 steps) on 16 vCPUs, summing to 33 min.", "r²SCAN single point, 10 runs (68 atoms, 8 k-points, spin-polarised, light settings): 2.5 to 24 min each on 16 vCPUs, summing to 72 min.", "r²SCAN single point with band energies, 2 runs (136 atoms, 15 k-points, spin-polarised): 7.1 min (bands at 25 k-points) and 8.2 min (bands at 33 k-points) on 16 vCPUs.", "Together these used 65 vCPU-hours."]}}